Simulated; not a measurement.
{"formula": "ZrFeIrAl", "space_group": "F-43m", "property": "effective masses", "method": {"name": "r²SCAN without spin–orbit coupling or phonons, as the bare bands' conductivity masses, averaged over each edge's carriers at 300 K", "program": "The DFT code and BoltzTraP2 26.3.1", "known_error": "We have no test on the edges of a gap that may lie between d levels, whose masses depend strongly on the functional."}, "notes": ["The distance to the next band is the least at one k-point, among the states within 0.1 eV of the edge.", "Spin–orbit coupling on its heavy atoms can change the masses markedly.", "Spin–orbit coupling splits a degenerate valence top, and in our tests on nine cubic crystals made the holes' density-of-states mass 1.8 times lighter.", "Coordinates of k are in the reciprocal axes of the conventional cell.", "The remaining notes are on the crystal's structure and ground state.", "r²SCAN puts the magnetic metals Cr, Fe and Co too low in energy beside many of their compounds, so one that has been made can seem unstable, most of all where that element is among its competing phases.", "In an intermetallic compound, boride, carbide or silicide of a transition metal, the gap in r²SCAN can be too wide as well as too narrow."], "caution": "Some of these results are doubtful; see the notes after them.", "values": {"electron_mass_mₑ": 0.66, "electron_density_of_states_mass_mₑ": 4.3, "effective_density_of_conduction_states_at_300_K_per_cm3": 2.2e+20, "conduction_bottom_at": "X", "distance_to_the_next_conduction_band_eV": 0.0, "hole_mass_mₑ": 0.4, "hole_density_of_states_mass_mₑ": 1.0, "effective_density_of_valence_states_at_300_K_per_cm3": 2.5e+19, "valence_top_at": "Γ", "distance_to_the_next_valence_band_eV": 0.0}, "structure": {"cell": {"a": 6.183}, "sites": [["Zr", "4a", 0, 0, 0], ["Fe", "4c", 0.25, 0.25, 0.25], ["Ir", "4d", 0.75, 0.75, 0.75], ["Al", "4b", 0.5, 0.5, 0.5]], "relaxed_in": "r²SCAN", "starting_structure": "a calculated one from the Open Quantum Materials Database"}, "ground_state": {"method": "r²SCAN", "program": "dft", "energy_above_hull_meV_per_atom": 122, "magnetic_order": "none"}, "notes_on_the_results": {"notes": ["Three bands meet at the valence top.", "HSE06 puts the conduction bottom near k = (0.67, 0, 0), so the electrons' masses may differ from these.", "The gap of these bands, 0.57 eV, is well under HSE06's with spin–orbit coupling, 1.52, but HSE06 can overstate the gaps of such compounds, so either may be the nearer."]}, "run_times": {"this_property": ["r²SCAN single point with band energies, 7 runs (4 atoms, 7×7×7 k-mesh): from 4 s (bands at 1 k-point) to 15 s (bands at 320 k-points) on 4 vCPUs (AMD EPYC), summing to 66 s.", "BoltzTraP2, band interpolation and Boltzmann transport (4 atoms, 5 bands, 699 irreducible k-points): 41 s on 4 vCPUs (Intel Xeon).", "Together these used 7.1 vCPU-minutes."]}}